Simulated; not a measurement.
{"formula": "Cs2LiAmCl6", "space_group": "Fm-3m", "property": "electric field gradients and quadrupole couplings", "method": {"name": "r²SCAN+rVV10", "program": "dft", "known_error": "In our tests on 74 crystals, none a known magnet or with a U, 83 quadrupole couplings lay typically 10% from the measured ones, but small ones can be far off, and in four salts with nearly degenerate d orbitals Fe's Mössbauer splittings were mostly 1.6 to 3 times too large."}, "notes": ["The gradients are for atoms at rest. Vzz is the tensor's principal value of largest size. A coupling is the size of eQVzz/h, for the isotope's tabulated quadrupole moment Q (Stone, IAEA, INDC(NDS)-0833, 2021).", "Spin–orbit coupling is left out, which can move the gradients at and beside Am. In our tests it moved some heavy elements' by next to nothing, and Bi's in Bi₂Se₃ by over half.", "The gradients are those of the magnetic state, whose order, uneven filling of the orbitals or slight distortion can give a site a gradient or an asymmetry that the structure's symmetry forbids. Where it makes a site's atoms differ, the largest is given. An NQR line leaves out the hyperfine field of that order, which would split it.", "The remaining notes are on the crystal's structure and ground state.", "Nearly all the compounds of Am from which the hull is built are copies of like elements' compounds, so a missing competing phase is likelier than usual.", "A partly filled 5f shell has several states in r²SCAN, and a calculation can end in one that is up to 0.1 eV per atom above the lowest, with another gap and another ranking of the magnetic orders. In our tests against measurement, r²SCAN bound trivalent americium too weakly, by about 0.8 eV for each Am atom, and tetravalent by 0.4. So it can make americium divalent where it really isn't.", "The ground state's moments on americium are the spins alone, without the orbital moments that spin–orbit coupling brings. In trivalent americium, the usual kind, the orbital moment cancels the spin, so americium may really have no moment.", "r²SCAN puts the filled 5f levels of americium too high and the empty ones too low, so the real gap may be much wider than r²SCAN's, as it was by 1.5 to 2 eV in our tests of three dioxides.", "With spin–orbit coupling a gap in r²SCAN+rVV10 is usually too narrow, so it needn't be nearer the real one than the gap without.", "r²SCAN+rVV10 can choose the wrong magnetic order, or give one to a crystal that really has none."], "caution": "The crystal's structure or ground state is in some doubt; see the notes after the results.", "values": {"sites": {"Cs": {"Vzz_1e21_V_per_m2": -0.28, "asymmetry": 0.0, "isotope": "133Cs", "quadrupole_coupling_size_MHz": 0.023, "highest_NQR_line_MHz": 0.005}, "Li": {"Vzz_1e21_V_per_m2": 0.0}, "Am": {"Vzz_1e21_V_per_m2": null}, "Cl": {"Vzz_1e21_V_per_m2": 3.86, "asymmetry": 0.14, "Vzz_axis": "along its bonds to Am and Li", "isotope": "35Cl", "quadrupole_coupling_size_MHz": 7.62, "highest_NQR_line_MHz": 3.82}}}, "structure": {"cell": {"a": 10.495}, "sites": [["Cs", "8c", 0.25, 0.25, 0.25], ["Li", "4a", 0, 0, 0], ["Am", "4b", 0.5, 0.5, 0.5], ["Cl", "24e", 0.2435, 0, 0]], "relaxed_in": "r²SCAN+rVV10", "starting_structure": "a guess, made by putting other elements into another crystal's structure, with its cell estimated from like compounds, by learned potentials and a fit to DFT's volumes"}, "ground_state": {"method": "r²SCAN+rVV10", "program": "dft", "energy_above_hull_meV_per_atom": 0, "magnetic_order": "ferromagnetic", "kind_of_order_is_decided_in_this_method": false}, "notes_on_the_results": {"notes": ["In 10²¹ V/m², Vzz comes out as +2.51 (asymmetry 0.00) at Am. That isn't given as a value, since the f shell may be partly filled, and this calculation can't be relied on for which of its orbitals are filled.", "Among the atoms of Cl, Vzz lies along 3 different directions.", "By Löwdin's projections, Cl's p orbital along the axis of Vzz holds 1.79 electrons, and the two across it 1.83 each on average. These counts move charge from anions to cations, so they compare only between sites with like neighbours, and to about 0.03 electron. In our tests an imbalance of under 0.2 electron followed the gradient poorly.", "The remaining notes are on the crystal's structure and ground state.", "A distortion to a lower symmetry strains the crystal by up to 0.8% and shifts atoms by up to 0.02 Å, which is averaged out in the structure that is given."]}, "run_times": {"this_property": ["r²SCAN+rVV10 single point with electric field gradients (10 atoms, 5×5×5 k-mesh, spin-polarised): 98 s on 4 vCPUs (Intel Xeon).", "r²SCAN+rVV10 single point (10 atoms, 5×5×5 k-mesh, spin-polarised): 78 s on 4 vCPUs (Intel Xeon).", "Together these used 12 vCPU-minutes."]}}